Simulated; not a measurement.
{"material": "amorphous SiO₂/largely crystalline HfO₂ with an oxide layer of 50% La and 50% Mo", "family": "dipole layers between amorphous silica and largely crystalline hafnia", "design": {"dopant": "La", "codopant": "Mo", "share": 50}, "added_cations_1e14_per_cm2": {"La": 3.63, "Mo": 3.63}, "method": "Learned potentials made this structure. NEP89 quenched the two films, and PET-MAD relaxed them, and then, with every mass set to 25 u, melted the middle of the stack at 5000 K, held it at 3200 K for 4.5 ps, cooled it to 1400 K in 9 ps and then to 100 K, and relaxed it. r²SCAN at 500 eV (PAW, Γ point, dipole correction) then relaxed it for up to 12 steps, towards 0.12 eV/Å. Atoms tagged 0 stayed where the potentials put them, and those tagged 2 moved as one body. The undoped stacks' and crystalline oxides' values were calculated beforehand in the DFT code, with the same PAW files. A threshold shift is the vacuum step of a blank, which is the same stack with a layer of HfO₂, less this stack's.", "check_against_measurements": "This method missed its check: for six elements, differences between mean shifts were 0.32 V off, where 0.25 was allowed and predicting no change gives 0.44. That supports a large change's direction, and not its size. The other quantities are unchecked. No measured shift was compared for Mo.", "limits": "There is no silicon channel, gate metal or fixed charge, and the layer was put at the interface by hand. The potentials have no explicit long-range electrostatics. PET-MAD's energies favour large dipoles more than r²SCAN's do, so it probably exaggerates differences between layers. The slab's free faces can set its gap. The melt's height is fixed by an assumed volume for each oxide, which the added thickness mostly repeats.", "note": "This is one small glass. Its step scatters from glass to glass by 0.6 to 1.2 V, depending on the layer, so only the mean of many is a prediction. A state's shares are as the DFT code divides it among the atoms, and another division would give other shares.", "zero_of_the_shifts": "The blank only adds HfO₂ to HfO₂, which should shift nothing, yet its vacuum step lies 0.26 ± 0.05 V from that of the stack with no layer, for an unknown cause. So the zero of these shifts is unsure by about that much, and those from the blank were mostly more negative than the measured ones.", "threshold_shift_of_all_cells_V": {"mean": -0.446, "standard_error": 0.066, "cells": 127, "mean_from_the_stack_with_no_layer": -0.179}, "r2SCAN": {"vacuum_step_hafnia_less_silica_eV": -1.209, "slab_gap_eV": 1.986, "highest_filled_state_shares": {"Si": 0.04, "O": 0.88, "Hf": 0.0, "La": 0.08, "Mo": 0.0}, "lowest_empty_state_shares": {"Si": 0.0, "O": 0.37, "Hf": 0.07, "La": 0.0, "Mo": 0.56}, "threshold_shift_V": 0.048, "largest_force_left_eV_per_angstrom": 0.454, "dopants": {"La": {"effective_coordination_number": 4.8, "oxygen_bond_angstrom": 2.376, "share_of_its_oxygens_on_Si": 0.53, "share_of_its_oxygens_on_Hf": 0.32}, "Mo": {"effective_coordination_number": 4.19, "oxygen_bond_angstrom": 1.792, "share_of_its_oxygens_on_Si": 0.06, "share_of_its_oxygens_on_Hf": 0.61}}, "Si_O_Si_bridges": 41, "oxygens_on_one_Si": 14, "O_O_bonds": 0}, "structure_from_the_learned_potentials": {"cell_angstrom": [10.5, 10.5, 31.0], "elements": "Si Si O O Si O Si O Si Si O O O O O O Si O O Si O O Si O O O O O Si O O O O Si O O Si Si O O Si O Si Si O O Si Si O O O O O O Si O O O O O O O Si O O Si O Si Si O O Si O O O O O O Hf O Hf O O O Hf O O O O O O O Hf O O Hf O O O Hf O Hf Hf Hf Hf O Hf O Hf Hf O Hf O O O O O Hf O O Hf Hf O O Hf Hf O O O O O O O O O Hf Hf O O O Hf O Hf Hf La O O O O O O O O Mo Mo O La O O La Mo O O O Mo O O O O La", "tags": "01010000111000011101111001001111111001100001110001010110001110011110111022211112211121111122122211112122122121122121211221212111121112221121111211111111111111111111111111", "positions_angstrom": [[4.026, 0.804, 6.449], [8.203, 2.81, 12.458], [7.85, 9.579, 5.603], [7.789, 6.617, 10.554], [6.425, 9.243, 6.361], [7.815, 1.216, 8.817], [9.622, 6.257, 6.278], [5.628, 2.714, 9.096], [4.592, 7.954, 10.996], [2.614, 2.653, 11.113], [0.364, 5.42, 14.945], [0.784, 2.546, 5.758], [5.471, 4.987, 5.809], [0.204, 5.222, 5.578], [9.85, 6.064, 7.897], [5.691, 7.756, 9.808], [6.797, 1.885, 9.934], [1.676, 9.599, 9.416], [6.724, 6.075, 7.87], [6.539, 6.418, 9.492], [10.38, 4.47, 10.031], [3.465, 3.778, 10.357], [0.176, 4.371, 11.623], [9.876, 7.841, 5.931], [8.093, 5.905, 5.769], [4.617, 9.434, 11.674], [2.8, 4.302, 5.697], [1.184, 4.244, 7.771], [7.77, 7.349, 12.056], [6.239, 0.636, 10.79], [1.281, 6.636, 9.233], [2.074, 1.572, 10.013], [4.232, 10.081, 20.023], [4.738, 4.03, 9.376], [5.656, 5.163, 10.019], [3.598, 0.368, 7.982], [8.024, 10.09, 8.726], [1.666, 6.318, 15.058], [4.699, 8.226, 15.104], [4.524, 2.376, 6.293], [1.084, 0.961, 6.061], [5.212, 10.276, 5.977], [9.383, 9.387, 6.173], [0.449, 7.237, 12.571], [8.949, 9.177, 17.851], [3.519, 1.98, 12.268], [1.238, 4.073, 6.159], [2.177, 0.593, 8.771], [4.113, 4.438, 7.95], [7.097, 8.825, 12.13], [6.049, 7.687, 5.962], [3.268, 7.732, 10.146], [2.629, 0.649, 5.581], [8.586, 9.618, 10.141], [4.972, 8.755, 16.646], [6.734, 9.429, 7.963], [9.28, 9.691, 7.778], [1.032, 0.646, 7.649], [7.433, 2.945, 10.998], [1.24, 3.164, 11.778], [3.118, 5.938, 14.48], [10.432, 10.447, 5.48], [4.257, 4.004, 6.393], [6.22, 9.755, 16.788], [8.986, 1.432, 12.449], [1.745, 8.029, 9.934], [0.906, 8.197, 11.331], [0.467, 5.274, 8.791], [6.073, 10.115, 12.061], [4.631, 6.912, 12.194], [0.839, 5.738, 12.124], [6.55, 6.152, 6.276], [5.461, 9.822, 24.708], [7.927, 8.403, 23.366], [2.912, 9.946, 24.821], [1.525, 10.084, 21.133], [6.932, 3.576, 17.542], [0.137, 1.131, 22.774], [2.885, 6.478, 18.326], [10.434, 9.973, 24.864], [9.763, 1.399, 24.512], [6.385, 3.168, 20.971], [0.155, 8.324, 22.757], [7.46, 3.104, 13.85], [9.53, 4.736, 24.379], [0.744, 9.349, 16.165], [1.255, 7.62, 13.942], [7.774, 6.341, 17.872], [9.337, 3.303, 16.057], [0.191, 4.81, 22.732], [3.023, 6.603, 24.749], [7.951, 4.551, 23.195], [5.277, 1.459, 20.761], [0.527, 3.062, 24.658], [8.396, 6.429, 24.839], [6.683, 10.007, 23.138], [3.893, 2.897, 20.665], [5.303, 8.426, 22.558], [5.287, 5.137, 22.637], [0.505, 8.374, 20.626], [5.491, 1.347, 22.903], [5.355, 8.336, 20.546], [4.166, 8.285, 24.26], [1.856, 3.058, 23.132], [7.924, 10.358, 19.242], [2.679, 8.312, 22.846], [1.568, 10.009, 23.215], [9.563, 9.815, 20.38], [4.218, 1.099, 24.512], [0.169, 1.191, 20.584], [8.734, 1.644, 20.282], [9.588, 8.078, 24.416], [0.336, 6.489, 24.72], [4.183, 6.721, 20.322], [2.756, 4.85, 22.905], [8.813, 4.887, 20.19], [5.744, 1.789, 25.52], [4.809, 4.676, 20.645], [8.784, 10.334, 15.128], [8.614, 3.009, 25.22], [6.892, 6.377, 23.322], [7.66, 3.178, 19.383], [8.002, 0.919, 23.79], [1.09, 2.965, 21.15], [4.286, 4.986, 24.414], [5.0, 6.402, 14.061], [4.859, 4.231, 13.666], [1.533, 5.25, 18.986], [9.564, 7.239, 19.726], [3.442, 3.063, 24.583], [1.91, 8.286, 19.109], [6.458, 5.163, 19.547], [10.177, 3.265, 18.808], [5.515, 6.815, 24.696], [2.696, 1.194, 22.991], [1.65, 6.513, 23.151], [5.932, 5.306, 17.476], [6.993, 6.892, 21.298], [5.974, 4.342, 25.2], [3.589, 9.668, 17.066], [2.655, 10.076, 18.759], [6.44, 1.366, 19.118], [0.362, 4.718, 20.432], [6.803, 2.856, 24.281], [10.319, 0.072, 11.369], [2.313, 3.336, 14.463], [8.764, 1.186, 17.679], [1.009, 1.676, 16.405], [4.864, 7.429, 17.664], [1.17, 6.53, 21.162], [9.047, 7.528, 15.546], [4.184, 4.885, 18.392], [7.067, 6.421, 13.182], [3.824, 2.842, 13.934], [7.922, 6.595, 19.624], [2.042, 6.814, 16.575], [2.496, 9.835, 14.589], [1.293, 10.454, 13.04], [6.174, 5.652, 15.575], [8.562, 5.243, 14.731], [10.145, 2.312, 17.222], [7.018, 8.375, 19.37], [9.342, 7.444, 12.608], [6.062, 0.376, 13.452], [9.492, 9.095, 16.157], [9.313, 4.094, 12.431], [6.627, 10.2, 21.121], [4.397, 1.711, 15.18], [1.186, 0.879, 18.894], [6.858, 1.207, 15.397]]}, "structure_after_r2SCAN": {"cell_angstrom": [10.5, 10.5, 31.0], "elements": "Si Si O O Si O Si O Si Si O O O O O O Si O O Si O O Si O O O O O Si O O O O Si O O Si Si O O Si O Si Si O O Si Si O O O O O O Si O O O O O O O Si O O Si O Si Si O O Si O O O O O O Hf O Hf O O O Hf O O O O O O O Hf O O Hf O O O Hf O Hf Hf Hf Hf O Hf O Hf Hf O Hf O O O O O Hf O O Hf Hf O O Hf Hf O O O O O O O O O Hf Hf O O O Hf O Hf Hf La O O O O O O O O Mo Mo O La O O La Mo O O O Mo O O O O La", "tags": "01010000111000011101111001001111111001100001110001010110001110011110111022211112211121111122122211112122122121122121211221212111121112221121111211111111111111111111111111", "positions_angstrom": [[4.026, 0.804, 6.449], [8.193, 2.789, 12.361], [7.85, 9.579, 5.603], [7.796, 6.584, 10.54], [6.425, 9.243, 6.361], [7.815, 1.216, 8.817], [9.622, 6.257, 6.278], [5.628, 2.714, 9.096], [4.608, 7.96, 10.895], [2.621, 2.609, 11.13], [0.394, 5.1, 14.712], [0.784, 2.546, 5.758], [5.471, 4.987, 5.809], [0.204, 5.222, 5.578], [9.85, 6.064, 7.897], [5.746, 7.773, 9.758], [6.788, 1.881, 9.905], [1.676, 9.593, 9.409], [6.724, 6.075, 7.87], [6.548, 6.402, 9.476], [10.385, 4.408, 10.001], [3.478, 3.731, 10.376], [0.176, 4.33, 11.593], [9.876, 7.841, 5.931], [8.093, 5.905, 5.769], [4.562, 9.446, 11.571], [2.8, 4.302, 5.697], [1.184, 4.244, 7.771], [7.773, 7.353, 12.016], [6.233, 0.654, 10.793], [1.26, 6.63, 9.259], [2.061, 1.558, 10.019], [3.741, 9.672, 19.617], [4.731, 4.025, 9.377], [5.63, 5.177, 10.016], [3.598, 0.368, 7.982], [8.024, 10.09, 8.726], [1.63, 6.086, 14.89], [4.841, 7.983, 15.2], [4.524, 2.376, 6.293], [1.084, 0.961, 6.061], [5.212, 10.276, 5.977], [9.383, 9.387, 6.173], [0.43, 7.224, 12.495], [8.768, 8.676, 17.57], [3.496, 1.851, 12.259], [1.238, 4.073, 6.159], [2.177, 0.593, 8.771], [4.113, 4.438, 7.95], [7.023, 8.792, 12.092], [6.049, 7.687, 5.962], [3.326, 7.71, 9.985], [2.629, 0.649, 5.581], [8.558, 9.604, 10.145], [4.863, 8.599, 16.72], [6.734, 9.429, 7.963], [9.28, 9.691, 7.778], [1.032, 0.646, 7.649], [7.457, 2.961, 10.915], [1.269, 3.164, 11.806], [3.125, 5.918, 14.303], [10.432, 10.447, 5.48], [4.257, 4.004, 6.393], [6.193, 9.45, 17.081], [8.934, 1.387, 12.417], [1.791, 8.022, 9.9], [1.086, 8.194, 11.366], [0.467, 5.274, 8.791], [6.017, 10.094, 12.016], [4.659, 6.954, 12.121], [0.78, 5.738, 12.026], [6.55, 6.152, 6.276], [4.992, 9.362, 24.39], [7.458, 7.943, 23.047], [2.442, 9.486, 24.503], [1.055, 9.652, 20.865], [6.726, 3.025, 17.232], [-0.332, 0.702, 22.47], [2.525, 6.016, 18.219], [9.965, 9.514, 24.546], [9.294, 0.94, 24.193], [5.98, 2.683, 20.747], [-0.316, 7.839, 22.436], [7.367, 3.063, 13.711], [9.061, 4.277, 24.06], [0.887, 9.22, 16.379], [1.167, 7.485, 13.927], [7.422, 5.831, 17.609], [9.129, 2.836, 15.838], [-0.278, 4.383, 22.407], [2.554, 6.144, 24.43], [7.482, 4.091, 22.876], [4.818, 0.975, 20.407], [0.058, 2.602, 24.339], [7.927, 5.969, 24.521], [6.214, 9.548, 22.82], [3.489, 2.484, 20.309], [4.817, 7.986, 22.194], [4.842, 4.622, 22.355], [0.106, 7.937, 20.306], [5.022, 0.887, 22.584], [4.865, 7.926, 20.078], [3.697, 7.826, 23.941], [1.387, 2.598, 22.814], [7.459, 9.884, 18.832], [2.21, 7.853, 22.527], [1.098, 9.549, 22.896], [9.167, 9.348, 19.992], [3.749, 0.64, 24.194], [-0.272, 0.717, 20.309], [8.305, 1.18, 20.042], [9.119, 7.618, 24.098], [-0.133, 6.029, 24.402], [3.752, 6.199, 20.094], [2.287, 4.391, 22.586], [8.402, 4.405, 20.011], [5.275, 1.33, 25.202], [4.461, 4.204, 20.385], [8.871, 9.978, 14.976], [8.145, 2.549, 24.902], [6.423, 5.918, 23.003], [7.299, 2.697, 19.21], [7.533, 0.459, 23.472], [0.657, 2.521, 20.855], [3.816, 4.527, 24.095], [5.044, 6.292, 13.95], [4.858, 4.223, 13.323], [1.151, 4.763, 18.688], [9.203, 6.685, 19.474], [2.973, 2.604, 24.264], [1.542, 7.884, 18.839], [6.094, 4.63, 19.216], [9.766, 2.864, 18.591], [5.046, 6.356, 24.377], [2.227, 0.735, 22.672], [1.18, 6.053, 22.832], [5.685, 4.644, 17.171], [6.51, 6.3, 20.984], [5.505, 3.882, 24.881], [3.548, 9.652, 16.739], [2.144, 9.658, 18.191], [6.06, 1.001, 18.827], [-0.052, 4.287, 20.158], [6.334, 2.396, 23.962], [10.288, -0.032, 11.418], [2.524, 3.306, 14.486], [8.629, 0.693, 17.403], [0.977, 1.539, 16.27], [4.496, 7.472, 17.904], [0.801, 6.086, 20.835], [9.354, 7.243, 15.361], [3.862, 4.516, 17.99], [7.163, 6.401, 13.18], [3.986, 2.793, 13.858], [7.537, 6.113, 19.375], [1.902, 6.542, 16.422], [2.588, 9.529, 14.401], [1.17, 10.342, 13.182], [6.081, 5.335, 15.402], [8.57, 5.044, 14.739], [9.995, 1.898, 17.049], [6.776, 7.874, 19.204], [9.362, 7.601, 12.445], [5.955, 0.3, 13.438], [9.609, 8.811, 16.049], [9.31, 4.04, 12.394], [6.144, 9.738, 20.761], [4.74, 1.96, 15.238], [0.752, 0.515, 18.604], [7.066, 1.22, 15.255]]}, "run_times": ["melt and quench of 2 cells with the learned potential PET-MAD, 64 runs (170 atoms): 2,538 to 6,444 s each on 4 vCPUs (AMD EPYC, Intel Xeon).", "r²SCAN relaxation, 128 runs (170 atoms): 143 to 1,009 s each on 16 vCPUs (AMD EPYC, Intel Xeon).", "HSE06 single point, 4 runs (170 atoms): 505 to 1,265 s each on 16 vCPUs (AMD EPYC, Intel Xeon)."]}